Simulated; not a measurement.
{"step": "CH3CH2I* → CH2CH2I* + H*", "covered_by": "hfac*, 2 in the cell, or 1.3 a nm²", "abbreviations": {"hfac": "hexafluoroacetylacetonate, C5HO2F6"}, "face": "Ru(0001)", "about": "Part of a network of reactions for the thermal atomic layer deposition of Ru on itself. The slab was cut from the crystal at rev-vdW-DF2's lattice (a = 2.711, c = 4.276 Å), and is 6.4 Å thick, with its lowest 50% of atoms held. In rev-vdW-DF2's tests of this slab with Cl, CO and an adatom, a finer k-mesh than the energies' moved an energy of adsorption by up to 0.01 eV (0.5%), a wider cell (where the site was the same) by 0.01 eV (0.6%), and more held layers by 0.07 eV (3.3%), where the percentages are of those energies' mean size.", "method": "Plane-wave PAW DFT in our DFT code. rev-vdW-DF2 made the structures and vibrations, from starts that learned potentials proposed, and r²SCAN+rVV10, optB88-vdW and RPBE are single points on those structures. optB88-vdW is close kin to rev-vdW-DF2, so their agreement shows little. RPBE has no dispersion, so it binds large fragments too weakly, to the slab and to each other. A star marks what is adsorbed. Energies are electronic, with no zero-point energy unless they say so. PET-MAD ran with D3 dispersion. The slab is Ru100, with its lowest 50 atoms held, in a cell of 1.59 nm² by 25 Å, with a dipole correction. Its k-mesh is 2×2 shifted for structures and 3×3 shifted for energies, which are extrapolated from a Gaussian smearing of 0.2 eV. Each energy had a search for lower electronic states. rev-vdW-DF2's also tested for a magnet, and the other methods have spin only where it found one. In a bond or a structure the slab's atoms are marked (s) and the layer's (l), and z is from the slab's highest atom under the layer alone. Atoms count as bonded within 1.22 times the sum of their covalent radii plus 0.1 Å, and hollows of different stacking aren't told apart. Wavenumbers are with the slab held still, so by the reduced mass the stretch of a bond to one of its atoms is too low, by up to about half where that atom is much the lighter. The layer is held still too, so the stretch of a heavy atom's bond to one of its light atoms can be several times too low. The layer's copies are spectators, and whatever the equation names is added to them. Every structure has that same count, which stay whole on the slab but are arranged anew, and its energy is taken against the layer alone, as its own search arranged it, which needn't be the lowest way. What is added can squeeze the spectators into the rest of a small cell, which can cost more than on a wide face at this coverage. Only a metal atom that is added, bare or in a complex, may bond to spectators, and not if one of its ligands is their like. Any other bond to one counts as another species, and so as another step. Whether such a layer would form, or last at a process's temperature, isn't tested here. Each reactant and product is at its lowest found, in a cell of its own with the whole layer.", "the_layer_alone_in_rev-vdW-DF2": {"copies_by_their_bonds": {"C to 1 Ru (×2); C to 2 Ru; O to 2 Ru (×2)": 2}}, "search": "The learned potential PET-MAD began 18 scans and 40 guesses with the bonds half made, tried tops in 112 further arrangements of the spectators, and refined the lowest. DFT tried 4 of its lowest paths, and a lower one may exist. Moves between sites, of the spectators too, are taken to be faster than the step.", "known_errors": ["Against 15 barriers of small molecules on Ru, Rh, Ir and NiAl, derived from measurements (three are those of functionals that match molecular beams, one of them RPBE), the mean absolute error was 0.41 eV (46% of the mean size) in rev-vdW-DF2, 0.50 (55%) in r²SCAN+rVV10, 0.35 (39%) in optB88-vdW and 0.16 (18%) in RPBE. On average rev-vdW-DF2 put the 7 from the gas 0.56 eV (77%) too low, the 5 splittings on the surface 0.29 eV (31%) too low and the 3 recombinations 0.28 eV (22%) too high. In rev-vdW-DF2, 29 differences between them of over 0.2 eV (0.87 on average) were 58% off, and 86% had the right sign. So rev-vdW-DF2 missed our pass mark (0.2 eV and 25%, with differences under 50% off and 85% right in sign). RPBE met it. Trends between faces are barely tested. No measured case had a halogen, a precursor or a large ligand, or was on Mo or a silicide.", "That check is of clean faces. Among spectators only two values were checked, water's binding among O on Ru and CO's barrier to burning among O on Rh (with 0.44 of a layer, against the measured 0.5), and the mean absolute error was 0.18 eV (20% of the mean size) in rev-vdW-DF2, 0.33 (37%) in r²SCAN+rVV10, 0.18 (21%) in optB88-vdW and 0.27 (30%) in RPBE. These are too few for a pass.", "A lower arrangement may exist. A fragment that is no step's reactant has seldom had such a start.", "Of 161 random states and tops on covered faces, a search twice as long from another seed found one lower by over 0.1 eV for 29 (18%), by 1.12 eV at most, and only a higher one for 25. It found one for 1 of the 2 that had none.", "In 14 random cases with no spin in the narrower cells, VASP's r²SCAN+rVV10 gave the saddles' heights over their two ends within 0.008 eV of this program's on average (1.0% of their mean size), and 0.04 eV at worst."], "outcome": "The top is a saddle that was converged on DFT's forces, with a negative curvature along its mode. DFT relaxations from its two sides gave the structures before and after it. Those could stop at 0.05 eV/Å, so either may be a shelf and no true minimum.", "top_above_the_reactants_eV": {"covered": {"rev-vdW-DF2": 0.23, "r²SCAN+rVV10": 0.29, "optB88-vdW": 0.25, "RPBE": 0.26, "range": "0.06 eV, 23% of their mean size (0.06 eV without RPBE)"}, "clean": {"rev-vdW-DF2": 0.1, "r²SCAN+rVV10": 0.13, "optB88-vdW": 0.11, "RPBE": 0.17}}, "top_above_the_free_molecule_eV": {"covered": {"rev-vdW-DF2": -1.5, "r²SCAN+rVV10": -1.62, "optB88-vdW": -1.5, "RPBE": -0.33, "range": "1.29 eV, 104% of their mean size (0.12 eV without RPBE)", "signs": "agree"}, "clean": {"rev-vdW-DF2": -1.33, "r²SCAN+rVV10": -1.51, "optB88-vdW": -1.28, "RPBE": -0.28}}, "rise_of_the_top_from_the_clean_face_eV": {"rev-vdW-DF2": -0.17, "r²SCAN+rVV10": -0.11, "optB88-vdW": -0.22, "RPBE": -0.05, "range": "0.17 eV, 124% of their mean size (0.11 eV without RPBE)", "signs": "agree"}, "rates": {"about": "By transition-state theory, at kT/h over the highest in free energy of the top and the two sides, with no tunnelling, diffusion or count of equivalent paths. Where two fragments meet, a constant is per site, and is to be multiplied by both coverages. The adsorbate's atoms vibrate harmonically on a rigid slab, with imaginary modes and those under 50 cm⁻¹ raised to that, which understates the entropy of what is loosely bound. They leave out the layer's own vibrations and the entropy of its arrangements. The products apart have no energy here, so no rise to them is counted.", "°C": [200, 300, 400], "forward": {"rev-vdW-DF2_zero_point_change_to_the_top_eV": -0.12, "rev-vdW-DF2_prefactor_over_the_top_at_300_°C_per_s": "7.8e+12", "log10_rate_constant_per_s": {"rev-vdW-DF2": [11.7, 11.9, 12.1], "r²SCAN+rVV10": [11.0, 11.4, 11.7], "optB88-vdW": [11.4, 11.7, 11.9], "RPBE": [11.3, 11.7, 11.9], "range": [0.7, 0.5, 0.4], "range_without_RPBE": [0.7, 0.5, 0.4]}}, "from_the_gas": {"about": "Of an ideal gas that is trapped at every collision, and then either leaves or takes this step, on 15 sites a nm². It assumes a free way to where the path begins, which may be a ready hole in the layer, so the real chance may be orders of magnitude lower.", "collisions_per_site_and_s_at_10_Pa": [6500.0, 5900.0, 5400.0], "log10_chance_per_collision_if_the_way_in_is_free": {"rev-vdW-DF2": [0.0, 0.0, 0.0], "r²SCAN+rVV10": [0.0, 0.0, 0.0], "optB88-vdW": [0.0, 0.0, 0.0], "RPBE": [-0.1, -0.3, -0.5], "range": [0.1, 0.3, 0.5], "range_without_RPBE": [0.0, 0.0, 0.0]}}}, "in_rev-vdW-DF2": {"apart": {"CH3CH2I*": "I to 2 Ru", "H*": "H to 3 Ru"}, "along_the_path": {"before": {"eV_against_the_top_on_the_structures_mesh": -0.08, "parting_C1–H4_Å": 1.12, "bonded": "I to 3 Ru"}, "top": {"eV_against_the_top_on_the_structures_mesh": 0.0, "parting_C1–H4_Å": 1.19, "bonded": "I to 3 Ru"}, "after": {"eV_against_the_top_on_the_structures_mesh": -0.86, "parting_C1–H4_Å": 2.93, "bonded": "H to 3 Ru; I to 3 Ru"}}, "at_the_top": {"bonds_to_the_slab_Å": {"I8–Ru(s)": [2.71, 2.75, 2.8]}, "own_bonds_Å": {"C1–H2": 1.1, "C1–H3": 1.1, "C1–H4": 1.19, "C1–C5": 1.44, "C5–H6": 1.09, "C5–H7": 1.09}, "bader_charge_e": 0.12, "bader_charges_e": {"C1": -0.0, "H2": 0.04, "H3": 0.05, "H4": -0.01, "C5": -0.09, "H6": 0.06, "H7": 0.05, "I8": 0.01}, "work_function_eV": {"the_layer_alone": 5.59, "with_it": 5.12}, "wavenumbers_cm-1": "51i 46 62 68 70 127 142 164 275 600 779 837 931 1076 1133 1182 1292 1402 1445 1982 2982 3051 3053 3149", "to_the_nearest_spectators_Å": ["I8–O(l) 3.63", "I8–O(l) 3.65"], "structure_Å": "C1 0.00 0.00 3.10; H2 0.10 -1.09 3.17; H3 0.96 0.50 3.24; H4 -0.18 0.14 1.93; C5 -1.09 0.55 3.87; H6 -1.88 -0.11 4.24; H7 -0.96 1.50 4.39; I8 -2.82 1.72 2.15; Ru(s) -2.84 0.16 -0.11; Ru(s) -4.22 2.49 -0.15; Ru(s) -1.51 2.51 -0.08; O(l) -4.23 5.02 1.65; O(l) -5.04 -1.13 1.62"}}, "notes": ["CH2CH2I* has no energy on this layer, as no state was found in which both stay whole, with no bond between them that would count as another species.", "Some of the clean face's values are from a cell of another width.", "On the clean face, the saddle's mode hardly changes the reacting C–H distance, so it's mainly another motion, such as a turn, a slide or an approach to the slab.", "Past the top further bonds part, to give C2H4* + H* + I*, so the path doesn't end at the equation's products."], "doubts": ["The barrier to getting through the layer from the gas has no estimate here, and may be what limits this step."], "run_times": ["a search for a fragment's layers with the learned potential PET-MAD (212 atoms): 6,185 s on 16 vCPUs (AMD EPYC).", "anneals by molecular dynamics, and relaxations with a learned potential, and not DFT (128 atoms): 89 s on one shared H100.", "relaxations with a learned potential, and not DFT (128 atoms): 2 s on one shared H100.", "rev-vdW-DF2 relaxation of a slab in our DFT code, 4 runs (128 atoms): 179 to 399 s each on 16 vCPUs (AMD EPYC, Intel Xeon).", "a run of our DFT code that needed more memory (128 atoms): 363 s on 16 vCPUs (AMD EPYC).", "rev-vdW-DF2 single point on a slab in our DFT code, with a search for lower electronic states (128 atoms): 447 s on 32 vCPUs (AMD EPYC).", "a search for a fragment's poses with the learned potential PET-MAD (108 atoms): 499 s on 16 vCPUs (AMD EPYC).", "a search for a step's saddles with the learned potential PET-MAD, 2 runs (108 to 136 atoms): 1,326 to 1,918 s each on 16 vCPUs (AMD EPYC, Intel Xeon).", "a search for a fragment's poses among spectators with the learned potential PET-MAD (136 atoms): 595 s on 16 vCPUs (AMD EPYC).", "rev-vdW-DF2 search for a saddle and its ends in our DFT code, with the learned potential PET-MAD choosing the steps (136 atoms): 28,047 s on 16 vCPUs (Intel Xeon).", "rev-vdW-DF2 single point on a slab in our DFT code, with a search for lower electronic states, 3 runs (128 to 136 atoms): 69 to 2,132 s each on 16 vCPUs (AMD EPYC, Intel Xeon).", "r²SCAN+rVV10 single point on a slab in our DFT code, with a search for lower electronic states, 2 runs (128 to 136 atoms): 574 to 912 s each on 16 vCPUs (Intel Xeon).", "optB88-vdW single point on a slab in our DFT code, with a search for lower electronic states, 2 runs (128 to 136 atoms): 141 to 294 s each on 16 vCPUs (AMD EPYC, Intel Xeon).", "RPBE single point on a slab in our DFT code, with a search for lower electronic states, 2 runs (128 to 136 atoms): 119 to 223 s each on 16 vCPUs (AMD EPYC, Intel Xeon).", "rev-vdW-DF2 force constants of an adsorbate by finite differences in our DFT code, 2 runs (136 atoms): 1,232 to 1,315 s each on 16 vCPUs (Intel Xeon)."]}